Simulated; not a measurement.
{"series": "cyclo[CCCH2CH2CCCH2CH]* + O* → cyclo[CCCH2CH2CCCHCH]* + OH*, on the clean faces of conductors", "what_changes": "the face", "about": "These values are gathered from the members' own records, and the series may have further members that aren't given here. A pair of members is compared in the methods that have both. The methods disagree on it if two put it in opposite orders, each by more than any stated margin, and it's otherwise too close to tell if one is within that margin. Signs are counted likewise. A percentage is null where the mean size is within the margin. Agreement between methods doesn't show that they're right.", "quantities": [{"quantity": "the reaction's energy, in eV", "methods_and_checks": ["Plane-wave PAW DFT. rev-vdW-DF2 made the structures and vibrations, from starts that learned potentials proposed, and r²SCAN+rVV10, optB88-vdW and RPBE are single points on those structures. optB88-vdW is close kin to rev-vdW-DF2, so their agreement shows little, and RPBE has no dispersion, so it binds large fragments too weakly. A star marks what is adsorbed. Each fragment is alone in its cell on a clean face, where a film that grows is crowded and rough. Energies are electronic, with no zero-point energy unless they say so. Against 9 binding energies of H, O and small molecules on Ru, Rh and Ir, derived from measurements, the mean absolute error was 0.33 eV (29% of the mean size) in rev-vdW-DF2, 0.49 (43%) in r²SCAN+rVV10, 0.33 (29%) in optB88-vdW and 0.29 (25%) in RPBE. In rev-vdW-DF2, all of them were too strong. RPBE's error is mostly that of NH₃ and two alkanes, which it binds too weakly or not at all. In rev-vdW-DF2, 7 differences between them of over 0.2 eV (0.61 on average) were 25% off, and 100% had the right sign. So rev-vdW-DF2 missed our pass mark (0.2 eV and 25%, with differences under 50% off and 85% right in sign). Trends between faces are barely tested. No measured case had a halogen, a precursor or a large ligand, or was on Mo or a compound."], "members": [{"member": "Ir(100)", "rev-vdW-DF2": -0.16, "r²SCAN+rVV10": -0.28, "optB88-vdW": -0.13, "RPBE": -0.17}, {"member": "Ru(0001)", "rev-vdW-DF2": 0.45, "r²SCAN+rVV10": 0.5, "optB88-vdW": 0.45, "RPBE": 0.43}], "agreement": {"margin": 0.05, "all methods but RPBE": {"on_each_member's_sign": {"agree": 2, "disagree": 0}, "on_each_pair's_order": {"agree": 1, "disagree": 0}}, "all methods": {"on_each_member's_sign": {"agree": 2, "disagree": 0}, "on_each_pair's_order": {"agree": 1, "disagree": 0}}, "r²SCAN+rVV10 against rev-vdW-DF2": {"on_each_member's_sign": {"agree": 2, "disagree": 0}, "on_each_pair's_order": {"agree": 1, "disagree": 0}, "mean_difference": -0.035, "mean_absolute_difference_as_percent_of_the_mean_size": 27.9, "mean_absolute_difference_in_changes_between_members_as_percent_of_their_mean_size": 27.9}, "optB88-vdW against rev-vdW-DF2": {"on_each_member's_sign": {"agree": 2, "disagree": 0}, "on_each_pair's_order": {"agree": 1, "disagree": 0}, "mean_difference": 0.015, "mean_absolute_difference_as_percent_of_the_mean_size": 4.9, "mean_absolute_difference_in_changes_between_members_as_percent_of_their_mean_size": 4.9}, "RPBE against rev-vdW-DF2": {"on_each_member's_sign": {"agree": 2, "disagree": 0}, "on_each_pair's_order": {"agree": 1, "disagree": 0}, "mean_difference": -0.015, "mean_absolute_difference_as_percent_of_the_mean_size": 4.9, "mean_absolute_difference_in_changes_between_members_as_percent_of_their_mean_size": 1.6}}}, {"quantity": "the barrier, as the rise from the reactants to the highest of them, the top and the products, in eV", "methods_and_checks": ["Plane-wave PAW DFT. rev-vdW-DF2 made the structures and vibrations, from starts that learned potentials proposed, and r²SCAN+rVV10, optB88-vdW and RPBE are single points on those structures. optB88-vdW is close kin to rev-vdW-DF2, so their agreement shows little, and RPBE has no dispersion, so it binds large fragments too weakly. A star marks what is adsorbed. Each fragment is alone in its cell on a clean face, where a film that grows is crowded and rough. Energies are electronic, with no zero-point energy unless they say so. Against 15 barriers of small molecules on Ru, Rh, Ir and NiAl, derived from measurements (three are those of functionals that match molecular beams, one of them RPBE), the mean absolute error was 0.41 eV (46% of the mean size) in rev-vdW-DF2, 0.50 (55%) in r²SCAN+rVV10, 0.35 (39%) in optB88-vdW and 0.16 (18%) in RPBE. On average rev-vdW-DF2 put the 7 from the gas 0.56 eV (77%) too low, the 5 splittings on the surface 0.29 eV (31%) too low and the 3 recombinations 0.28 eV (22%) too high. In rev-vdW-DF2, 29 differences between them of over 0.2 eV (0.87 on average) were 58% off, and 86% had the right sign. So rev-vdW-DF2 missed our pass mark (0.2 eV and 25%, with differences under 50% off and 85% right in sign). RPBE met it. Trends between faces are barely tested. No measured case had a halogen, a precursor or a large ligand, or was on Mo or a silicide."], "members": [{"member": "Ir(100)", "rev-vdW-DF2": 0.97, "r²SCAN+rVV10": 1.04, "optB88-vdW": 1.03, "RPBE": 1.08}, {"member": "Ru(0001)", "rev-vdW-DF2": 1.6, "r²SCAN+rVV10": 1.73, "optB88-vdW": 1.68, "RPBE": 1.67}], "agreement": {"margin": 0.05, "all methods but RPBE": {"on_each_member's_sign": {"agree": 2, "disagree": 0}, "on_each_pair's_order": {"agree": 1, "disagree": 0}}, "all methods": {"on_each_member's_sign": {"agree": 2, "disagree": 0}, "on_each_pair's_order": {"agree": 1, "disagree": 0}}, "r²SCAN+rVV10 against rev-vdW-DF2": {"on_each_member's_sign": {"agree": 2, "disagree": 0}, "on_each_pair's_order": {"agree": 1, "disagree": 0}, "mean_difference": 0.1, "mean_absolute_difference_as_percent_of_the_mean_size": 7.8, "mean_absolute_difference_in_changes_between_members_as_percent_of_their_mean_size": 9.5}, "optB88-vdW against rev-vdW-DF2": {"on_each_member's_sign": {"agree": 2, "disagree": 0}, "on_each_pair's_order": {"agree": 1, "disagree": 0}, "mean_difference": 0.07, "mean_absolute_difference_as_percent_of_the_mean_size": 5.4, "mean_absolute_difference_in_changes_between_members_as_percent_of_their_mean_size": 3.2}, "RPBE against rev-vdW-DF2": {"on_each_member's_sign": {"agree": 2, "disagree": 0}, "on_each_pair's_order": {"agree": 1, "disagree": 0}, "mean_difference": 0.09, "mean_absolute_difference_as_percent_of_the_mean_size": 7.0, "mean_absolute_difference_in_changes_between_members_as_percent_of_their_mean_size": 6.3}}}]}